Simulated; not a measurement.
{"formula": "BiTeCl", "space_group": "P6_3mc", "property": "relaxed structure and ground state", "method": {"name": "revPBE+D3", "program": "dft", "in_general": "The crystal is relaxed with density functional theory in a plane-wave PAW code, using revPBE+D3, with spin. That is revPBE, a GGA functional, with the D3(BJ) correction for dispersion forces. DFT starts from a learned potential's guess (PET-MAD or PET-OMat) where that lies near the starting structure, and from the starting structure too where the guess goes far. A few collinear magnetic orders are tried wherever a moment survives, and the relaxation keeps the starting symmetry unless such an order lowers it. All this is at 0 K, for perfectly ordered crystals, without zero-point energy, spin–orbit coupling or a Hubbard U.", "caveats": ["Spin–orbit coupling, which is left out, may narrow or close this gap. In our tests on 266 insulators with bismuth, pooled over methods from PBE and r²SCAN to hybrids and G₀W₀, it took 0.45 eV off the gap in the median, and up to 1.7."]}, "values": {"volume_Å3_per_atom": 31.72, "density_g_per_cm3": 6.49, "formation_energy_eV_per_atom": -0.633, "band_gap_eV": 1.22, "least_direct_gap_eV": 1.22, "magnetic_order": "none"}, "structure": {"cell": {"a": 4.228, "c": 12.292}, "sites": [["Bi", "2b", "1/3", "2/3", 0], ["Te", "2b", "1/3", "2/3", 0.3566], ["Cl", "2a", 0, 0, 0.1384]], "relaxed_in": "revPBE+D3", "starting_structure": "a calculated one from the Materials Project", "before_relaxation": {"space_group": "P6_3mc", "cell": {"a": 4.284, "c": 13.09}, "sites": [["Bi", "2b", "1/3", "2/3", 0], ["Te", "2b", "1/3", "2/3", 0.3668], ["Cl", "2a", 0, 0, 0.126]]}}, "notes_on_the_results": {"notes": ["Relaxed BiTeCl: space group P6_3mc, 6 atoms in the primitive cell, 31.72 Å³ per atom, 6.49 g/cm³", "Neighbours: Bi has 3 Cl at 2.98 Å and 3 Te at 3.01 Å. Te has 3 Bi at 3.01 Å. Cl has 3 Bi at 2.98 Å.", "The strongest bonds, judged by their lengths, form layers, and the shortest contact between those is Te–Cl at 3.63 Å.", "Formation energy: −0.633 eV per atom, from rhombohedral Bi (space group R-3m), trigonal Te (space group P3_121) and Cl₂ molecules.", "Magnetism: no moments survive from a start with parallel spins.", "Band gap (revPBE+D3): 1.22 eV, direct, at Γ. Spin–orbit coupling, which is left out, may narrow or close this gap. In our tests on 266 insulators with bismuth, pooled over methods from PBE and r²SCAN to hybrids and G₀W₀, it took 0.45 eV off the gap in the median, and up to 1.7."]}, "run_times": {"this_calculation": ["revPBE+D3 single point (6 atoms, 54 k-points, spin-polarised): 11 s on 4 vCPUs (AMD EPYC).", "revPBE+D3 relaxation, 2 runs (6 atoms): 9 s (54 k-points, 7 steps) and 14 s (243 k-points, 5 steps) on 4 vCPUs (AMD EPYC).", "revPBE+D3 single point with band energies, 3 runs (6 atoms, 72 k-points): from 4 s (bands at 14 k-points) to 10 s (bands at 3 k-points) on 4 vCPUs (AMD EPYC), summing to 21 s.", "s-dftd3, D3 dispersion energies at several volumes (6 atoms): 1 s on 4 vCPUs (AMD EPYC).", "Together these used 3.7 vCPU-minutes."]}}